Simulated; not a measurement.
{"formula": "TiCu4Al", "space_group": "Cmmm", "property": "magnetic ground state among collinear orders", "method": {"name": "r²SCAN", "program": "dft", "known_error": "On metals with no moment on V to Ni or in an f shell in our tests, it told rightly whether a magnet has a net moment or is an antiferromagnet in 4 of 7, gave moments to 7 of 18 that have no magnetic order, and made weak magnets' moments several times too large. Its competing phases and elements may have used one too. Put on one zero, their energies agreed within 0.13 meV per atom in nine of ten, but about one magnetic run in fifty ended in another state."}, "structure": {"cell": {"a": 4.314, "b": 8.172, "c": 4.307}, "sites": [["Ti", "2a", 0, 0, 0], ["Cu", "4i", 0, 0.3311, 0], ["Cu", "4j", 0, 0.1742, 0.5], ["Al", "2c", 0.5, 0, 0.5]], "relaxed_in": "r²SCAN", "starting_structure": "a calculated one from the Alexandria database"}, "values": {"magnetic_order": "none", "kind_of_order_is_decided_in_this_method": true, "net_moment_μB_per_formula_unit": 0.0}, "ground_state": {"method": "r²SCAN", "program": "dft", "energy_above_hull_meV_per_atom": 4}, "notes_on_the_results": {"notes": ["No lower state came from starting with parallel or opposed spins."]}}